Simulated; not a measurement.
{"formula": "TaOBr2Cl", "space_group": "C2/m", "property": "spin–orbit splittings at the band edges", "method": {"name": "r²SCAN with spin–orbit coupling", "program": "dft", "known_error": "In our tests on 11 semiconductors with no atom heavier than tellurium, r²SCAN's split-off energies were typically 5% under the measured ones (in Carrier and Wei, arXiv:cond-mat/0403409), while its gaps are usually too narrow, and its spin splittings have had only one test against measurement (Sakano et al., arXiv:1205.3005)."}, "notes": ["The bands, and so the gap, were made self-consistent with spin–orbit coupling, with no atom moved.", "The crystal has an inversion, which with time reversal keeps every level twofold, so no band's spins are split.", "Coordinates of k are in the reciprocal axes of the conventional cell.", "The remaining notes are on the crystal's structure and ground state.", "The gap of a halide in r²SCAN+rVV10 is typically 25 to 35% too narrow, by our tests.", "With spin–orbit coupling a gap in r²SCAN+rVV10 is usually too narrow, so it needn't be nearer the real one than the gap without."], "structure": {"cell": {"a": 13.228, "b": 3.804, "c": 11.538, "beta": 121.75}, "sites": [["Ta", "4i", 0.132, 0, 0.2016], ["O", "4i", 0.3808, 0, 0.8197], ["Br", "4i", 0.1081, 0, 0.9543], ["Br", "4i", 0.3469, 0, 0.31], ["Cl", "4i", 0.1157, 0, 0.3885]], "relaxed_in": "r²SCAN+rVV10", "starting_structure": "a calculated one from the Open Quantum Materials Database"}, "values": {"r²SCAN_gap_without_the_coupling_eV": 2.72, "r²SCAN_gap_with_the_coupling_eV": 2.59, "valence_top_at": "Γ", "conduction_bottom_at": "near k = (0.25, 0, −0.08)", "valence_spin_splitting_meV": 0, "valence_spin_splitting_coefficient_α_eV_Å": 0, "conduction_spin_splitting_meV": 0, "conduction_spin_splitting_coefficient_α_eV_Å": 0}, "ground_state": {"method": "r²SCAN+rVV10", "program": "dft", "energy_above_hull_meV_per_atom": 2, "magnetic_order": "none"}, "notes_on_the_results": {"notes": ["Without the coupling, neither edge is a threefold level that lies clear of the other bands, so no split-off energy is given."]}, "run_times": {"this_property": ["r²SCAN single point, 2 runs (10 atoms): 8 s (36 k-points) and 12 s (160 k-points) on 4 vCPUs (Intel Xeon).", "r²SCAN single point with band energies (10 atoms, 36 k-points, bands at 98 k-points): 11 s on 16 vCPUs (Intel Xeon).", "r²SCAN single point with band energies (10 atoms, 36 k-points, bands at 5 k-points): 8 s on 4 vCPUs (Intel Xeon).", "r²SCAN+SOC single point with band energies (10 atoms, 36 k-points, with a search for the band edges over many further k-points): 11 s on 16 vCPUs (Intel Xeon).", "Together these used 7.7 vCPU-minutes."]}}